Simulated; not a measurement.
{"formula": "LaAuAl3", "space_group": "I4mm", "property": "surface energy and work function", "of": {"face": "(1 1 2)", "terminations": ["Au, with LaAl2 at 0.71 Å beneath it as cut", "Al, with LaAl2 at 0.53 Å beneath it as cut"]}, "method": {"name": "r²SCAN on a slab", "program": "dft", "known_error": "In our r²SCAN tests, work functions were 0.2 eV too low on average and up to 0.7 (37 faces of 16 crystals), and five elements' mean surface energies within 21% of measurement; compounds' are untested."}, "notes": ["The surface stress is rough: in our test on one face of a metal, it went from 0.8 to 1.9 N/m with the mesh and the thickness.", "The cut breaks 15.5 La–Al (3.24 to 3.60 Å), 10.3 Al–Al (2.72 to 3.09 Å), 5.2 Au–Al (2.56 Å) and 5.2 La–Au (3.44 Å) bonds per nm², for the two new faces together.", "The slab's two sides differ, so its energy and stress are their means, and any pair of numbers is in the order of the terminations.", "The slab is bare and stoichiometric. A learned potential (PET-OMat) chose its cut and starting positions, from which r²SCAN relaxed it, with its middle held. A reconstruction may have been missed, and no other thickness was tried.", "The values leave out spin–orbit coupling."], "values": {"mean_surface_energy_J_per_m2": 1.22, "work_function_eV": [3.87, 3.95], "mean_tensile_surface_stress_averaged_over_directions_N_per_m": 1.0, "outer_atoms_move_out_from_slab_middle_A": [{"Au": -0.35}, {"Al": -0.05}]}, "structure": {"cell": {"a": 4.367, "c": 10.931}, "sites": [["La", "2a", 0, 0, 0], ["Au", "2a", 0, 0, 0.3607], ["Al", "2a", 0, 0, 0.5903], ["Al", "4b", 0, 0.5, 0.2386]], "relaxed_in": "r²SCAN", "starting_structure": "a calculated one from the Materials Project", "slab": {"atoms": 30, "thickness_A": 16.1, "surface_cell": {"a": 6.18, "b": 6.28, "gamma": 90.0}}}, "ground_state": {"method": "r²SCAN", "program": "dft", "energy_above_hull_meV_per_atom": 0, "magnetic_order": "none"}, "run_times": {"this_property": ["The learned potential PET-OMat, first guess at the structure, which DFT may not use (5 atoms): 11 s on 4 vCPUs (AMD EPYC).", "The learned potential PET-OMat, screening and relaxations of candidate slabs, 3 runs (at most 112 atoms): from 36 s (1 face) to 2.5 min (12 faces) on 16 vCPUs (AMD EPYC), summing to 4.0 min.", "r²SCAN relaxation in a fixed cell, 5 runs (cell with vacuum, 4 steps): from 14 s (15 atoms, 81 k-points) to 95 s (40 atoms, 30 k-points) on 16 vCPUs (AMD EPYC), summing to 4.6 min.", "r²SCAN single point, 6 runs: from 21 s (10 atoms, 972 k-points) to 1.7 min (40 atoms, 63 k-points, cell with vacuum) on 16 vCPUs (AMD EPYC), summing to 4.8 min.", "r²SCAN single point, 4 runs: from 40 s (15 atoms, 169 k-points, cell with vacuum) to 74 s (5 atoms, 2,025 k-points) on 4 vCPUs (AMD EPYC), summing to 3.7 min.", "Together these used 3.8 vCPU-hours.", "These runs were for 5 cuts of its faces together."]}}